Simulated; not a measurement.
{"material": "monolayer HfS₂ on PtTe₂", "family": "contacts to monolayer semiconductors", "design": {"channel": "HfS2", "contact": "PtTe2", "face": null}, "system": "monolayer HfS₂ on PtTe₂", "channel": "HfS₂", "contact": "PtTe₂", "contact_structure": "1T", "contact_face": "(0001)", "method": "One unstrained sheet on a slab of the contact, relaxed in r²SCAN+rVV10 by our DFT code, with 0.1 eV of Gaussian smearing, from a structure that the learned potential PET-MAD had chosen and relaxed. The free sheet's HSE06 band edges, with spin–orbit shifts from r²SCAN in VASP, are placed by the electrostatic potential at the sheet's innermost atoms. The values are the cells' weighted mean.", "check_against_measurements": {"summary": "Against published spectra of 18 monolayers on clean conductors (such as those of Bruix et al.), hole barriers were 0.20 eV off (root mean square, and 0.64 at worst), and the change from one channel to another 0.13 eV off, while three monolayer transistors' electron barriers (Xing et al. and Liu et al.) were 0.16 to 0.63 eV under the calculated ones. The change from one contact to another is much less sure: in those spectra it was 0.23 eV off, no better than predicting no change (0.20), and in devices, mostly of thicker flakes that were calculated as one sheet, it was 0.34 eV off against 0.42, a gain that rests on one laboratory's series, with only 5 of 14 large calculated changes measured at half their size or more. One more measured contact gave no result, as its relaxation didn't settle. A later comparison, with one spectrum each of MoSSe, WSSe, PtTe₂, phosphorene, arsenene and PbI₂ (such as that of Sakano et al.), was worse: their hole barriers were 0.38 eV off (0.73 for phosphorene), and a change of channel 0.41 eV, against 0.73 for predicting none. Beyond those, only the dichalcogenides of Mo and W, PtSe₂, InSe and GaSe were compared. The other properties, the metallic compounds and most of the other contacts weren't.", "properties": {"electron barrier": {"bar": "missed, with an error of 0.23 eV in a change of contact in spectra, against 0.20 for predicting no change, though it met the bar in devices and, over all the spectra, for a change of channel", "least_change_taken_as_resolved": "0.45 eV"}, "hole barrier": {"bar": "missed, with an error of 0.23 eV in a change of contact in spectra, against 0.20 for predicting no change, though it met the bar in devices and, over all the spectra, for a change of channel", "least_change_taken_as_resolved": "0.45 eV"}}, "failed": {"a barrier's change between two contacts, against spectra": "an error in a change of 0.23 eV, against a bar of 0.40 and 0.20 for predicting no change, though it beat that against devices"}}, "limits": "This is an ideal, clean and static contact to an undoped sheet, unlike a metal that is evaporated straight onto one. The free sheet's edges are moved rigidly, which leaves out the contact's screening of the gap and the mixing of their states. Barriers read from transistors can be far lower. Only pure Fe, Co and Ni have spin, and no charge density wave is looked for, though a contact's free top layer can relax into one. The sheet can shift one thin slab's work function by up to about 0.3 eV.", "definitions": "The electron barrier is the sheet's conduction edge less the Fermi level, and the hole barrier the Fermi level less its valence edge. The spacing is between the two facing planes of atoms. The work of separation parts the two without letting either relax.", "free_sheet": {"structure": "1T", "lattice_A": [3.633, 3.633], "ionisation_energy_eV": 6.946, "electron_affinity_eV": 4.893}, "values": {"electron_barrier_eV": 0.247, "hole_barrier_eV": 1.806, "work_function_of_slab_underside_eV": 4.372, "vacuum_level_change_on_adding_sheet_eV": 0.747, "rigid_work_of_separation_J_per_m2": 0.27, "spacing_between_outer_planes_A": 3.395}, "cells": [{"contact_thickness": "2 layers", "contact_strains": [-0.0027, -0.0027], "area_A2": 182.91, "weight": 1, "values": {"electron_barrier_eV": 0.247, "hole_barrier_eV": 1.806, "work_function_of_slab_underside_eV": 4.372, "vacuum_level_change_on_adding_sheet_eV": 0.747, "rigid_work_of_separation_J_per_m2": 0.27, "spacing_between_outer_planes_A": 3.395}, "largest_force_eV_per_A": 0.026, "structure_from_learned_potential": {"cell_A": [[14.533, 0.0, 0.0], [-7.266, 12.586, 0.0], [0.0, 0.0, 28.613]], "symbols": ["Hf", "S", "S", "Hf", "S", "S", "Hf", "S", "S", "Hf", "S", "S", "Hf", "S", "S", "Hf", "S", "S", "Hf", "S", "S", "Hf", "S", "S", "Hf", "S", "S", "Hf", "S", "S", "Hf", "S", "S", "Hf", "S", "S", "Hf", "S", "S", "Hf", "S", "S", "Hf", "S", "S", "Hf", "S", "S", "Te", "Te", "Te", "Te", "Te", "Te", "Te", "Te", "Te", "Te", "Te", "Te", "Te", "Pt", "Pt", "Pt", "Pt", "Pt", "Pt", "Pt", "Pt", "Pt", "Pt", "Pt", "Pt", "Pt", "Te", "Te", "Te", "Te", "Te", "Te", "Te", "Te", "Te", "Te", "Te", "Te", "Te", "Te", "Te", "Te", "Te", "Te", "Te", "Te", "Te", "Te", "Te", "Te", "Te", "Te", "Pt", "Pt", "Pt", "Pt", "Pt", "Pt", "Pt", "Pt", "Pt", "Pt", "Pt", "Pt", "Pt", "Te", "Te", "Te", "Te", "Te", "Te", "Te", "Te", "Te", "Te", "Te", "Te", "Te"], "positions_A": [[9.312, 2.219, 20.139], [9.291, 4.304, 21.593], [11.13, 3.29, 18.74], [7.504, 5.371, 20.138], [7.488, 7.477, 21.551], [9.353, 6.412, 18.739], [5.694, 8.51, 20.08], [5.687, 10.605, 21.508], [7.538, 9.546, 18.655], [3.867, 11.65, 20.08], [3.854, 13.724, 21.552], [5.68, 12.721, 18.657], [12.944, 2.204, 20.156], [12.965, 4.288, 21.612], [14.737, 3.262, 18.7], [11.137, 5.359, 20.217], [11.142, 7.48, 21.612], [12.947, 6.387, 18.764], [9.335, 8.51, 20.155], [9.328, 10.633, 21.535], [11.168, 9.524, 18.699], [7.505, 11.649, 20.085], [7.52, 13.731, 21.535], [9.327, 12.69, 18.631], [16.584, 2.201, 20.09], [16.617, 4.285, 21.542], [18.393, 3.259, 18.624], [14.771, 5.343, 20.174], [14.806, 7.458, 21.578], [16.561, 6.381, 18.674], [12.971, 8.498, 20.174], [12.967, 10.63, 21.543], [14.766, 9.524, 18.676], [11.149, 11.648, 20.091], [11.146, 13.752, 21.505], [12.965, 12.692, 18.625], [20.22, 2.215, 20.07], [20.206, 4.299, 21.522], [22.053, 3.292, 18.668], [18.404, 5.355, 20.089], [18.419, 7.453, 21.516], [20.237, 6.407, 18.651], [16.596, 8.494, 20.101], [16.594, 10.602, 21.516], [18.402, 9.547, 18.63], [14.779, 11.648, 20.089], [14.747, 13.745, 21.522], [16.583, 12.724, 18.65], [0.001, 0.004, 15.352], [3.909, 0.978, 15.384], [1.134, 3.903, 15.352], [-1.681, 6.795, 15.33], [-4.5, 9.682, 15.351], [7.843, 1.918, 15.365], [5.041, 4.85, 15.364], [2.24, 7.774, 15.342], [-0.565, 10.655, 15.358], [11.763, 2.901, 15.335], [8.941, 5.797, 15.337], [6.138, 8.713, 15.343], [3.37, 11.615, 15.344], [1.682, 1.627, 13.979], [5.594, 2.582, 13.99], [2.804, 5.503, 13.963], [-0.003, 8.407, 13.952], [-2.805, 11.303, 13.984], [9.51, 3.542, 13.961], [6.706, 6.454, 13.955], [3.915, 9.367, 13.939], [1.121, 12.262, 13.964], [-1.108, 4.532, 13.954], [-3.923, 7.427, 13.953], [7.817, 10.332, 13.954], [12.307, 0.648, 13.948], [-0.548, 2.271, 12.597], [3.364, 3.237, 12.618], [0.567, 6.148, 12.592], [-2.25, 9.052, 12.6], [-5.037, 11.956, 12.611], [7.268, 4.187, 12.607], [4.477, 7.107, 12.584], [1.674, 10.013, 12.583], [6.141, 0.325, 12.62], [11.179, 5.166, 12.593], [8.374, 8.074, 12.588], [5.589, 10.98, 12.577], [10.063, 1.286, 12.593], [0.0, 0.0, 9.766], [3.913, 0.968, 9.766], [1.118, 3.873, 9.766], [-1.677, 6.777, 9.766], [-4.472, 9.682, 9.766], [7.825, 1.936, 9.766], [5.031, 4.841, 9.766], [2.236, 7.745, 9.766], [-0.559, 10.65, 9.766], [11.738, 2.904, 9.766], [8.943, 5.809, 9.766], [6.149, 8.713, 9.766], [3.354, 11.618, 9.766], [1.677, 1.614, 8.392], [5.59, 2.582, 8.392], [2.795, 5.486, 8.392], [0.0, 8.391, 8.392], [-2.795, 11.295, 8.392], [9.502, 3.55, 8.392], [6.708, 6.454, 8.392], [3.913, 9.359, 8.392], [1.118, 12.263, 8.392], [-1.118, 4.518, 8.392], [-3.913, 7.422, 8.392], [7.825, 10.327, 8.392], [12.297, 0.645, 8.392], [-0.559, 2.259, 7.0], [3.354, 3.227, 7.0], [0.559, 6.132, 7.0], [-2.236, 9.036, 7.0], [-5.031, 11.94, 7.0], [7.266, 4.195, 7.0], [4.472, 7.1, 7.0], [1.677, 10.004, 7.0], [6.149, 0.323, 7.0], [11.179, 5.163, 7.0], [8.384, 8.068, 7.0], [5.59, 10.972, 7.0], [10.061, 1.291, 7.0]]}, "structure_after_dft": {"cell_A": [[14.533, 0.0, 0.0], [-7.266, 12.586, 0.0], [0.0, 0.0, 28.613]], "symbols": ["Hf", "S", "S", "Hf", "S", "S", "Hf", "S", "S", "Hf", "S", "S", "Hf", "S", "S", "Hf", "S", "S", "Hf", "S", "S", "Hf", "S", "S", "Hf", "S", "S", "Hf", "S", "S", "Hf", "S", "S", "Hf", "S", "S", "Hf", "S", "S", "Hf", "S", "S", "Hf", "S", "S", "Hf", "S", "S", "Te", "Te", "Te", "Te", "Te", "Te", "Te", "Te", "Te", "Te", "Te", "Te", "Te", "Pt", "Pt", "Pt", "Pt", "Pt", "Pt", "Pt", "Pt", "Pt", "Pt", "Pt", "Pt", "Pt", "Te", "Te", "Te", "Te", "Te", "Te", "Te", "Te", "Te", "Te", "Te", "Te", "Te", "Te", "Te", "Te", "Te", "Te", "Te", "Te", "Te", "Te", "Te", "Te", "Te", "Te", "Pt", "Pt", "Pt", "Pt", "Pt", "Pt", "Pt", "Pt", "Pt", "Pt", "Pt", "Pt", "Pt", "Te", "Te", "Te", "Te", "Te", "Te", "Te", "Te", "Te", "Te", "Te", "Te", "Te"], "positions_A": [[9.312, 2.21, 20.079], [9.287, 4.294, 21.543], [11.129, 3.286, 18.679], [7.5, 5.36, 20.08], [7.483, 7.468, 21.5], [9.35, 6.404, 18.679], [5.688, 8.501, 20.025], [5.684, 10.598, 21.456], [7.532, 9.542, 18.596], [3.866, 11.644, 20.026], [3.853, 13.717, 21.501], [5.676, 12.718, 18.599], [12.944, 2.201, 20.098], [12.964, 4.283, 21.561], [14.736, 3.26, 18.638], [11.134, 5.354, 20.162], [11.137, 7.476, 21.559], [12.939, 6.384, 18.695], [9.325, 8.505, 20.095], [9.323, 10.627, 21.482], [11.157, 9.522, 18.636], [7.503, 11.645, 20.027], [7.518, 13.726, 21.484], [9.321, 12.691, 18.571], [16.584, 2.2, 20.03], [16.612, 4.282, 21.489], [18.392, 3.253, 18.565], [14.768, 5.344, 20.111], [14.798, 7.454, 21.523], [16.559, 6.377, 18.613], [12.961, 8.496, 20.11], [12.96, 10.625, 21.487], [14.759, 9.519, 18.612], [11.142, 11.647, 20.027], [11.142, 13.745, 21.454], [12.959, 12.689, 18.563], [20.217, 2.208, 20.011], [20.202, 4.291, 21.472], [22.051, 3.281, 18.608], [18.402, 5.349, 20.028], [18.413, 7.445, 21.463], [20.236, 6.398, 18.591], [16.59, 8.493, 20.044], [16.587, 10.597, 21.463], [18.398, 9.542, 18.574], [14.772, 11.645, 20.027], [14.744, 13.736, 21.471], [16.58, 12.717, 18.59], [-0.008, -0.011, 15.221], [3.903, 0.964, 15.24], [1.124, 3.882, 15.222], [-1.689, 6.779, 15.2], [-4.503, 9.671, 15.215], [7.829, 1.911, 15.227], [5.03, 4.837, 15.228], [2.233, 7.756, 15.214], [-0.572, 10.644, 15.221], [11.747, 2.882, 15.207], [8.931, 5.789, 15.206], [6.131, 8.704, 15.214], [3.357, 11.601, 15.215], [1.673, 1.61, 13.842], [5.586, 2.571, 13.847], [2.794, 5.485, 13.832], [-0.008, 8.388, 13.822], [-2.811, 11.291, 13.841], [9.5, 3.532, 13.828], [6.698, 6.444, 13.823], [3.906, 9.352, 13.812], [1.112, 12.25, 13.829], [-1.118, 4.512, 13.826], [-3.928, 7.415, 13.818], [7.811, 10.32, 13.821], [12.296, 0.631, 13.818], [-0.557, 2.251, 12.489], [3.354, 3.221, 12.503], [0.56, 6.128, 12.486], [-2.25, 9.036, 12.49], [-5.043, 11.94, 12.494], [7.261, 4.18, 12.492], [4.468, 7.092, 12.478], [1.67, 9.998, 12.477], [6.138, 0.313, 12.502], [11.174, 5.151, 12.487], [8.368, 8.061, 12.48], [5.582, 10.963, 12.47], [10.056, 1.273, 12.484], [0.0, 0.0, 9.905], [3.913, 0.968, 9.905], [1.118, 3.873, 9.905], [-1.677, 6.777, 9.905], [-4.472, 9.682, 9.905], [7.825, 1.936, 9.905], [5.031, 4.841, 9.905], [2.236, 7.745, 9.905], [-0.559, 10.65, 9.905], [11.738, 2.904, 9.905], [8.943, 5.809, 9.905], [6.149, 8.713, 9.905], [3.354, 11.618, 9.905], [1.677, 1.614, 8.56], [5.59, 2.582, 8.56], [2.795, 5.486, 8.56], [0.0, 8.391, 8.56], [-2.795, 11.295, 8.56], [9.502, 3.55, 8.56], [6.708, 6.454, 8.56], [3.913, 9.359, 8.56], [1.118, 12.263, 8.56], [-1.118, 4.518, 8.56], [-3.913, 7.422, 8.56], [7.825, 10.327, 8.56], [12.297, 0.645, 8.56], [-0.559, 2.259, 7.169], [3.354, 3.227, 7.169], [0.559, 6.132, 7.169], [-2.236, 9.036, 7.169], [-5.031, 11.94, 7.169], [7.266, 4.195, 7.169], [4.472, 7.1, 7.169], [1.677, 10.004, 7.169], [6.149, 0.323, 7.169], [11.179, 5.163, 7.169], [8.384, 8.068, 7.169], [5.59, 10.972, 7.169], [10.061, 1.291, 7.169]]}}], "notes_on_the_results": {"notes": ["in the slab's own method the sheet's conduction edge lies at +0.06 eV from the Fermi level, so with 0.1 eV of smearing electrons enter that band and hold the Fermi level there; the electron barrier uses HSE06's edge with its spin–orbit shift, which lies at +0.19 eV from that one"]}, "run_times": ["starting structure from the learned potential PET-MAD (126 atoms): 44 s on 16 vCPUs (AMD EPYC).", "r²SCAN+rVV10 relaxation in our DFT code (126 atoms): 2,934 s on 60 vCPUs (Intel Xeon).", "r²SCAN+rVV10 single point in our DFT code (126 atoms): 217 s on 60 vCPUs (AMD EPYC).", "r²SCAN+rVV10 single points on the whole and its two parts in our DFT code (126 atoms): 272 s on 60 vCPUs (AMD EPYC)."]}